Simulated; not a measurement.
{"step": "Al(CH3CH(CH2)CH3)3Cl* + Ti(N(CH3)2)2Cl* → Ti(CH3CH(CH2)CH3)(N(CH3)2)2Cl* + Al(CH3CH(CH2)CH3)2Cl*", "abbreviations": {"CH3CH(CH2)CH3": "isobutyl, C4H9"}, "face": "Al₃Ti(110)", "about": "Part of a network of reactions for the thermal atomic layer deposition of Al3Ti on itself. The slab was cut from the crystal at rev-vdW-DF2's lattice (a = 3.833, c = 8.610 Å), and is 8.1 Å thick, with its lowest 57% of atoms held and Al outermost. In rev-vdW-DF2 it had the lowest surface energy of 23 endings of 9 low-index faces that aren't polar, each in its smallest cell, at chemical potentials midway between those of the film's equilibria with its two neighbouring solids. In rev-vdW-DF2's tests of this slab with Cl, CO and an adatom, a finer k-mesh than the energies' moved an energy of adsorption by up to 0.03 eV (1.9%), a wider cell (where the site was the same) by 0.007 eV (0.5%), and more held layers by 0.07 eV (4.5%), where the percentages are of those energies' mean size.", "method": "Plane-wave PAW DFT in our DFT code. rev-vdW-DF2 made the structures and vibrations, from starts that learned potentials proposed, and r²SCAN+rVV10, optB88-vdW and RPBE are single points on those structures. optB88-vdW is close kin to rev-vdW-DF2, so their agreement shows little, and RPBE has no dispersion, so it binds large fragments too weakly. A star marks what is adsorbed. Each fragment is alone in its cell on a clean face, where a film that grows is crowded and rough. Energies are electronic, with no zero-point energy unless they say so. The slab is Al88Ti24, with its lowest 64 atoms held, in a cell of 1.87 nm² by 30 Å, with a dipole correction. Its k-mesh is 2×2 shifted for structures and 2×2 shifted for energies, which are extrapolated from a Gaussian smearing of 0.2 eV. Each energy had a search for lower electronic states. rev-vdW-DF2's also tested for a magnet, and the other methods have spin only where it found one. Wavenumbers are with the slab held still, so by the reduced mass the stretch of a bond to one of its atoms is too low, by up to about half where that atom is much the lighter. Reactants and products are each at their lowest found, and apart, from runs that aren't among those timed here. Atoms count as bonded within 1.22 times the sum of their covalent radii plus 0.1 Å, and hollows of different stacking aren't told apart.", "search": "The learned potential PET-MAD began 18 scans and 40 guesses with the bonds half made, and refined the lowest, which it also tried at 24 other places. Another learned potential climbed from 32 copies of the lowest tops. DFT tried 2 of the lowest paths, and a lower one may exist. Moves between sites and conformers are taken to be faster than the step. One calculator jumped between all these structures, which is the likely cause of any warning on its trajectory's energy.", "known_errors": ["Against 15 barriers of small molecules on Ru, Rh, Ir and NiAl, derived from measurements (three are those of functionals that match molecular beams, one of them RPBE), the mean absolute error was 0.41 eV (46% of the mean size) in rev-vdW-DF2, 0.50 (55%) in r²SCAN+rVV10, 0.35 (39%) in optB88-vdW and 0.16 (18%) in RPBE. On average rev-vdW-DF2 put the 7 from the gas 0.56 eV (77%) too low, the 5 splittings on the surface 0.29 eV (31%) too low and the 3 recombinations 0.28 eV (22%) too high. In rev-vdW-DF2, 29 differences between them of over 0.2 eV (0.87 on average) were 58% off, and 86% had the right sign. So rev-vdW-DF2 missed our pass mark (0.2 eV and 25%, with differences under 50% off and 85% right in sign). RPBE met it. Trends between faces are barely tested. No measured case had a halogen, a precursor or a large ligand, or was on Mo or a silicide.", "In all 26 whole reactions that were checked against tabulated enthalpies (of metal halides, carbonyls and RuO₄), all four methods put the way from the gaseous precursor to the film too far uphill, by a mean 1.6 to 1.9 eV a molecule (47% to 57% of the mean size). Their spread doesn't show this error, and how it's shared among the steps is unknown.", "A random 162 steps were searched again on PET-MAD alone, about three times as hard and from another seed. In rev-vdW-DF2 its top was over 0.1 eV lower (about 14% of a typical barrier) in 24, and that much higher in 11. Only 10 of the lower ones were converged saddles that lead to the products, and those were at most 0.5 eV lower.", "As a test of the program alone, VASP made r²SCAN+rVV10 single points on the same structures for 1099 steps of smaller fragments without spin. Its barriers differed from our DFT code's by a mean 0.004 eV (0.6% of their mean size), and by at most 0.03."], "outcome": "On the lowest proposed path DFT couldn't converge this step's saddle, so the barrier is only an estimate, which may be too high or too low. The top is no stationary point: DFT relaxed it with its reacting coordinates held where PET-MAD's path was highest, and with springs on any other bond within the adsorbate that was about to part. ", "reaction_energy_eV": {"rev-vdW-DF2": 0.03, "r²SCAN+rVV10": -0.1, "optB88-vdW": 0.24, "RPBE": 0.72, "range": "0.82 eV, 301% of their mean size (0.34 eV without RPBE)", "signs": "differ"}, "in_rev-vdW-DF2": {"apart": {"Al(CH3CH(CH2)CH3)3Cl*": "Cl to 1 Al", "Ti(N(CH3)2)2Cl*": "Ti to 4 Al and 1 Ti; N to 1 Al (×2)", "Al(CH3CH(CH2)CH3)2Cl*": "Al to 3 Al and 1 Ti; C to 1 Al; Cl to 1 Al", "Ti(CH3CH(CH2)CH3)(N(CH3)2)2Cl*": "Ti to 4 Al and 1 Ti; C to 1 Al; N to 1 Al (×2); Cl to 1 Al"}, "at_the_top": {"bonds_to_the_slab_Å": {"Cl41–Al(s)": [2.77], "Ti42–Al(s)": [3.11, 3.12], "N47–Al(s)": [1.99], "N56–Al(s)": [1.98]}, "own_bonds_Å": {"C2–C5": 1.55, "C5–C7": 1.53, "C5–C11": 1.53, "Al1–C15": 2.0, "C18–C20": 1.53, "C18–C24": 1.53, "Al1–C28": 1.98, "C28–C31": 1.53, "C31–C33": 1.53, "C31–C37": 1.53, "Al1–Cl41": 2.22, "C2–Ti42": 2.28, "Ti42–N47": 2.15, "C43–N47": 1.48, "N47–C48": 1.48, "Ti42–N56": 2.15, "C52–N56": 1.48, "N56–C57": 1.48, "Ti42–Cl61": 2.34}, "bader_charge_e": -1.07, "bader_charges_e": {"Al1": 2.21, "C2": -0.47, "C5": 0.06, "C7": 0.02, "C11": 0.01, "C15": -0.67, "C18": 0.1, "C20": 0.01, "C24": 0.01, "C28": -0.67, "C31": 0.09, "C33": 0.03, "C37": 0.02, "Cl41": -0.86, "Ti42": 1.65, "C43": 0.28, "N47": -1.34, "C48": 0.27, "C52": 0.28, "N56": -1.35, "C57": 0.26, "Cl61": -0.59}, "work_function_eV": {"clean": 4.31, "with_it": 4.04}, "largest_move_of_a_slab_atom_Å": 0.2, "wavenumbers_cm-1": "28i 30 31 39 45 50 56 60 68 74 82 85 95 98 102 105 111 113 122 132 142 155 163 171 175 184 191 201 204 216 220 229 237 241 245 248 250 261 271 276 290 291 302 304 309 314 320 336 350 363 379 384 393 418 422 442 462 481 490 498 512 548 598 625 661 723 778 793 793 818 869 872 885 898 901 924 937 940 944 948 952 954 999 1004 1009 1011 1028 1057 1060 1069 1075 1079 1083 1116 1120 1142 1149 1152 1165 1169 1177 1187 1192 1193 1198 1261 1296 1299 1303 1318 1320 1333 1342 1347 1350 1359 1365 1368 1371 1371 1383 1395 1396 1398 1409 1418 1421 1423 1424 1428 1430 1431 1434 1436 1439 1440 1441 1442 1444 1447 1452 1453 1456 1457 2852 2859 2860 2862 2866 2876 2878 2880 2894 2894 2900 2905 2923 2923 2924 2931 2932 2933 2941 2957 2962 2966 2968 2969 2977 2981 2982 2983 2986 2987 2989 2990 2998 2998 3007 3009 3011 3037 3051"}}, "notes": ["Whatever has over nine atoms other than H is in a wider cell than the rest. Each energy is taken against its own cell's clean slab."], "run_times": ["a search for a fragment's poses with the learned potential PET-MAD (153 atoms): 1,207 s on 16 vCPUs (AMD EPYC).", "a search for a step's saddles with the learned potential PET-MAD (173 atoms): 3,178 s on 16 vCPUs (AMD EPYC).", "rev-vdW-DF2 search for a saddle and its ends in our DFT code, with the learned potential PET-MAD choosing the steps (173 atoms): 4,373 s on 16 vCPUs (AMD EPYC).", "rev-vdW-DF2 relaxation of a slab in our DFT code (112 atoms): 39 s on 16 vCPUs (AMD EPYC).", "rev-vdW-DF2 single point on a slab in our DFT code, with a search for lower electronic states, 3 runs (112 to 173 atoms): 28 to 628 s each on 16 vCPUs (AMD EPYC, Intel Xeon).", "r²SCAN+rVV10 single point on a slab in our DFT code, with a search for lower electronic states, 2 runs (112 to 173 atoms): 76 to 146 s each on 16 vCPUs (AMD EPYC).", "optB88-vdW single point on a slab in our DFT code, with a search for lower electronic states, 2 runs (112 to 173 atoms): 32 to 55 s each on 16 vCPUs (AMD EPYC).", "RPBE single point on a slab in our DFT code, with a search for lower electronic states, 2 runs (112 to 173 atoms): 31 to 67 s each on 16 vCPUs (AMD EPYC).", "searches for saddles and their ends with a learned potential, and not DFT (173 atoms): 34 s on one shared H100.", "rev-vdW-DF2 force constants of an adsorbate by finite differences in our DFT code, 11 runs (173 atoms): 825 to 3,339 s each on 16 vCPUs (AMD EPYC, Intel Xeon)."]}